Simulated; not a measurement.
{"formula": "GaNbF6", "space_group": "R-3", "property": "infrared spectrum", "method": {"name": "r²SCAN, from the harmonic vibrations at Γ and the Born charges", "program": "dft", "known_error": "In our tests of r²SCAN on 200 measured infrared and Raman lines of 41 crystals, half of the frequencies were within 1.6% and nine in ten within 7%, soft ones worst, but no intensity was compared with a measurement."}, "notes": ["By symmetry, the optical modes are 3Ag + 3Eg, seen in Raman spectra alone; and 4Au + 4Eu, seen in infrared spectra alone.", "Only a few kinds of bond are examined in naming a mode's motion, so it may also stretch others.", "The lines are at their harmonic, transverse frequencies, and a negative one is imaginary. Stability away from Γ wasn't calculated. Intensities are areas, averaged over directions and for a mole of the formula as it's written. A relative one has the largest as 100, and is null where symmetry forbids the line. Brackets give the direction of the field that is absorbed. Only the main shares of the kinetic energy are given.", "The remaining notes are on the crystal's structure and ground state.", "The gap of a halide in r²SCAN is typically 25 to 35% too narrow, by our tests."], "caution": "Some of these results are doubtful; see the notes after them.", "structure": {"cell": {"a": 5.301, "c": 17.338}, "sites": [["Ga", "3a", 0, 0, 0], ["Nb", "3b", 0, 0, 0.5], ["F", "18f", -0.0034, 0.2902, 0.5643]], "relaxed_in": "r²SCAN", "starting_structure": "a calculated one, made by putting other elements into a structure from the Materials Project or the Crystallography Open Database and relaxing it with the learned potential PET-OMat"}, "values": {"infrared_active_lines": 8, "strongest_line_cm-1": null, "as_calculated_for_the_unstable_structure": {"strongest_line_cm-1": 551, "its_intensity_km_per_mol": 1700, "total_intensity_km_per_mol": 3408, "highest_polar_longitudinal_frequency_cm-1": 696, "lines": [{"frequency_cm-1": -33, "symmetry": "Au (∥ c)", "relative_intensity": 18, "raman_active": false, "kinetic_energy": "Ga 67%, F 31%"}, {"frequency_cm-1": 53, "symmetry": "Eu (⊥ c)", "relative_intensity": 8, "raman_active": false, "kinetic_energy": "Ga 71%, F 21%"}, {"frequency_cm-1": 63, "symmetry": "Eg", "relative_intensity": null, "raman_active": true, "kinetic_energy": "F 100%", "motion": "turns NbF₆ groups"}, {"frequency_cm-1": 99, "symmetry": "Ag", "relative_intensity": null, "raman_active": true, "kinetic_energy": "F 100%", "motion": "turns NbF₆ groups"}, {"frequency_cm-1": 109, "symmetry": "Au (∥ c)", "relative_intensity": 0, "raman_active": false, "kinetic_energy": "F 94%", "motion": "bends NbF₆ groups"}, {"frequency_cm-1": 113, "symmetry": "Eu (⊥ c)", "relative_intensity": 1, "raman_active": false, "kinetic_energy": "F 96%", "motion": "bends NbF₆ groups"}, {"frequency_cm-1": 209, "symmetry": "Eu (⊥ c)", "relative_intensity": 12, "raman_active": false, "kinetic_energy": "F 71%, Nb 29%", "motion": "bends NbF₆ groups"}, {"frequency_cm-1": 226, "symmetry": "Au (∥ c)", "relative_intensity": 3, "raman_active": false, "kinetic_energy": "F 67%, Nb 31%", "motion": "bends NbF₆ groups"}, {"frequency_cm-1": 261, "symmetry": "Eg", "relative_intensity": null, "raman_active": true, "kinetic_energy": "F 100%", "motion": "bends NbF₆ groups"}, {"frequency_cm-1": 271, "symmetry": "Ag", "relative_intensity": null, "raman_active": true, "kinetic_energy": "F 100%", "motion": "bends NbF₆ groups"}, {"frequency_cm-1": 540, "symmetry": "Eg", "relative_intensity": null, "raman_active": true, "kinetic_energy": "F 100%", "motion": "stretches Nb–F antisymmetrically"}, {"frequency_cm-1": 551, "symmetry": "Eu (⊥ c)", "relative_intensity": 100, "raman_active": false, "kinetic_energy": "F 71%, Nb 29%", "motion": "stretches Nb–F antisymmetrically"}, {"frequency_cm-1": 583, "symmetry": "Au (∥ c)", "relative_intensity": 58, "raman_active": false, "kinetic_energy": "F 67%, Nb 32%", "motion": "stretches Nb–F antisymmetrically"}, {"frequency_cm-1": 659, "symmetry": "Ag", "relative_intensity": null, "raman_active": true, "kinetic_energy": "F 100%", "motion": "stretches Nb–F symmetrically"}]}}, "ground_state": {"method": "r²SCAN", "program": "dft", "energy_above_hull_meV_per_atom": 74, "magnetic_order": "none"}, "notes_on_the_results": {"notes": ["No line or strength counts as a value, since the structure is unstable.", "The Born charges, as means over directions and each element's atoms, are 1.88 for Ga, 5.62 for Nb and −1.25 for F. A line's dipole needn't follow from the mean Born charges, since their principal values run from 1.54 to 2.55 for Ga and from −2.57 to −0.51 for F.", "An imaginary frequency means that in r²SCAN the crystal would distort along that vibration. Moving the atoms along the vibration at 33i cm⁻¹ would lower the space group to R3."]}, "run_times": {"this_property": ["r²SCAN DFPT Γ-point phonons, permittivity and Born charges with their ground state (8 atoms, 81 k-points, further k-points of its own for the field's response): 18 s on 16 vCPUs (AMD EPYC)."]}}